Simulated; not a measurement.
{"formula": "Tl2TeSe3", "space_group": "C2/c", "property": "orbital make-up of the electronic states", "method": {"name": "r²SCAN+rVV10, with Löwdin's projections of the states", "program": "our DFT code", "known_error": "In our tests on 61 crystals, our DFT code and VASP agreed within 0.05 eV on a centre and 1 point on a share nine times in ten, but another choice of orbitals often changes a share by 10 to 60% of itself, and typically moves a centre by 0.1 eV, or by 0.3 for an early metal's d and 0.7 for a metal's p."}, "notes": ["Our DFT code projects the states on free atoms' orbitals, made orthogonal by Löwdin's method, and our own script averages over energy, so counts and shares are approximate.", "A shell's centre is the mean energy of the middle 80% of its filled states, over all its element's atoms, and its marks are the means around their 10% and 90% points. Its count includes its share of the bonds, so a formally empty shell has one too.", "Energies are from the Fermi level, and states are counted down to −17 eV. A shell may have gaps between its marks, so its centre is a mean and needn't be a level. Weight in a distant band can pull a mark far out, and the centre too.", "Densities of states are of both spins, and are converged to about 5%, except beside narrow peaks and in dips. Those at the Fermi level are averaged over about 0.1 eV, so beside a steep edge they take in its tail.", "The rest of the states lies in shells that aren't named, such as most elements' outer s, or in no orbital, as between the atoms.", "These states are calculated without spin–orbit coupling, which would split Se 4p, Te 5p and Tl 6p."], "caution": "The crystal's structure or ground state is in some doubt; see the notes after the results.", "values": {"filled_shells": {"Tl 6s": {"electrons_per_atom": 1.9, "centre_eV": -4.7, "lower_mark_eV": -6.2, "upper_mark_eV": -0.8}, "Tl 6p": {"electrons_per_atom": 1.1, "centre_eV": null, "lower_mark_eV": null, "upper_mark_eV": -1.2}, "Te 5s": {"electrons_per_atom": 1.9, "centre_eV": -11.99, "lower_mark_eV": -14.9, "upper_mark_eV": -4.9}, "Te 5p": {"electrons_per_atom": 3.3, "centre_eV": null, "lower_mark_eV": null, "upper_mark_eV": -2.7}, "Se 4p": {"electrons_per_atom": 4.4, "centre_eV": -2.63, "lower_mark_eV": -5.8, "upper_mark_eV": -0.8}}, "states_at_the_fermi_level_per_eV_per_atom": 0.029, "mean_states_per_eV_per_atom_in_ranges_from_the_fermi_level": {"−1.5 to 0 eV": 0.57, "−0.3 to 0 eV": 0.16, "0 to 0.3 eV": 0.052, "0 to 1.5 eV": 0.34}, "shares_at_the_fermi_level_percent": {"Se 4p": 52, "Tl 6s": 17, "Te 5p": 15, "Tl 6p": 7, "Te 5s": 3, "the rest": 6}, "states_at_the_fermi_level_per_eV_per_atom_of_its_element": {"Tl 6s": 0.015, "Tl 6p": 0.006, "Te 5s": 0.005, "Te 5p": 0.026, "Se 4p": 0.03}}, "structure": {"cell": {"a": 14.433, "b": 6.229, "c": 8.217, "beta": 106.32}, "sites": [["Tl", "8f", 0.1773, -0.0097, 0.0917], ["Te", "4e", 0, 0.454, 0.25], ["Se", "4e", 0, 0.0408, 0.25], ["Se", "8f", 0.1393, 0.4864, 0.0665]], "relaxed_in": "r²SCAN+rVV10", "starting_structure": "a calculated one from the Alexandria database"}, "ground_state": {"method": "r²SCAN+rVV10", "program": "our DFT code", "energy_above_hull_meV_per_atom": 40, "magnetic_order": "none"}, "notes_on_the_results": {"notes": ["Part of Tl 6p lies far down, among the s bands, which pull its lower mark down to −13.6 eV, and can pull its centre too, which comes out at −4.53 eV, so neither is given as a value.", "Part of Te 5p lies far down, among the s bands, which pull its lower mark down to −9.8 eV, and can pull its centre too, which comes out at −4.75 eV, so neither is given as a value.", "Within 1.5 eV of the Fermi level the density of states, per eV and atom and averaged over about 0.1 eV, is highest (0.86) at +1.35 eV. Within 1.5 eV of the Fermi level it is lowest (0.026) at +0.05 eV.", "The remaining notes are on the crystal's structure and ground state.", "The crystal lies 40 meV per atom above another structure of this formula, one built by analogy in space group Pnma.", "The ground state's bands, in r²SCAN+rVV10, touch or overlap only slightly, and that functional can close a real gap."]}, "run_times": {"this_property": ["Our DFT code, r²SCAN+rVV10 single point with density of states (12 atoms, 100 k-points, 1,296-point k-mesh for the density of states): 1.8 min on 16 vCPUs (Intel Xeon)."]}}